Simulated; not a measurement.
{"material": "amorphous As₂₀Ga₁₅Ge₉Te₅₆", "nominal_atomic_percent": {"As": 20.0, "Ga": 15.0, "Ge": 9.0, "Te": 56.0}, "how_its_cells_were_made": "A learned potential (a NEP) cooled 6 melts of about 100 atoms (starting temperature 1200 K) at 0.7 K/ps, under 0.3 GPa, and another, PET-MAD, annealed them. VASP, in r²SCAN+rVV10 without spin, then relaxed each glass's atoms and volume at 0 K. The melts were cooled under a load, which was chosen to bring six trial glasses near their measured densities. So fast a quench leaves more disorder than a real glass has, and the composition may really crystallise or unmix.", "cell": "Number 5 of 6. One cell's values scatter about the glass's.", "atoms_in_the_cell": {"As": 19, "Ga": 15, "Ge": 9, "Te": 55}, "structure": {"method": "A learned potential's quench, last relaxed in r²SCAN+rVV10 by our DFT code.", "cubic_cell_side_angstrom": 14.603, "positions_angstrom": {"As": [[14.36, 3.77, 6.81], [12.53, 1.58, 9.03], [12.23, 13.75, 8.77], [14.04, 13.24, 7.19], [10.24, 1.88, 10.04], [5.25, 0.52, 13.78], [3.74, 3.82, 11.56], [1.14, 2.13, 5.43], [13.28, 7.09, 6.24], [10.4, 14.17, 7.1], [2.76, 14.6, 4.13], [13.81, 0.58, 5.72], [5.48, 2.98, 14.03], [13.87, 5.13, 4.82], [2.14, 3.74, 9.53], [6.85, 9.8, 6.13], [12.6, 11.74, 5.71], [12.33, 2.33, 6.66], [10.3, 5.25, 2.08]], "Ga": [[7.99, 5.27, 1.09], [0.34, 14.23, 13.39], [7.13, 8.69, 0.29], [6.19, 6.46, 10.85], [8.04, 12.46, 14.02], [1.11, 10.54, 0.16], [2.56, 7.15, 9.8], [5.38, 9.67, 9.28], [5.05, 2.4, 2.83], [12.08, 8.88, 0.52], [9.57, 5.09, 6.03], [13.64, 14.59, 3.19], [6.56, 2.29, 6.49], [14.4, 7.23, 12.54], [1.04, 7.98, 3.08]], "Ge": [[11.34, 5.41, 13.64], [13.49, 10.8, 11.42], [3.36, 10.57, 3.86], [3.01, 12.47, 11.85], [2.34, 7.91, 6.49], [6.08, 13.44, 4.65], [12.74, 2.34, 12.67], [9.32, 1.26, 14.0], [9.89, 7.28, 3.34]], "Te": [[13.46, 9.81, 8.9], [3.71, 0.48, 11.64], [2.82, 8.99, 1.46], [8.69, 5.27, 13.14], [3.81, 6.5, 12.09], [2.76, 1.43, 8.35], [0.15, 6.25, 10.16], [5.96, 6.78, 1.52], [11.47, 13.21, 3.83], [7.95, 0.56, 5.1], [11.88, 8.55, 4.53], [10.33, 3.54, 4.04], [3.57, 5.41, 8.09], [7.23, 11.2, 3.95], [11.84, 7.95, 12.7], [7.63, 8.25, 12.31], [8.73, 14.46, 9.09], [10.19, 11.6, 6.81], [2.37, 12.87, 14.5], [7.32, 14.41, 12.34], [0.33, 5.65, 14.56], [10.86, 8.81, 9.22], [10.12, 11.34, 12.97], [13.45, 6.98, 1.93], [11.54, 5.75, 7.65], [6.2, 3.8, 10.5], [13.37, 11.06, 1.16], [2.76, 9.57, 8.8], [6.08, 11.09, 0.48], [1.81, 5.74, 4.26], [9.74, 11.19, 10.19], [7.31, 2.71, 1.42], [9.1, 13.93, 1.29], [11.97, 4.34, 11.27], [0.95, 9.81, 5.01], [12.03, 2.38, 0.59], [1.06, 12.88, 3.2], [0.12, 2.41, 2.95], [3.32, 2.98, 0.95], [4.88, 14.3, 2.49], [7.98, 6.85, 4.99], [11.21, 0.27, 11.98], [0.7, 2.07, 12.55], [5.36, 10.04, 11.85], [0.42, 13.04, 10.96], [12.79, 14.16, 0.38], [4.64, 8.46, 5.11], [6.79, 7.59, 8.56], [3.87, 13.04, 6.04], [6.27, 11.71, 7.86], [8.29, 3.74, 7.85], [5.48, 1.01, 8.55], [9.6, 9.21, 1.56], [4.81, 3.57, 5.07], [1.13, 9.49, 12.37]]}}, "density": {"method": "The volume that VASP's r²SCAN+rVV10 gave after the learned potential's quench.", "known_error": "It was about 4% under the measured density in 32 chalcogenide glasses and films.", "g_per_cm3": 5.41}, "thermal_conductivity": {"method": "Calculated by the harmonic theory of Allen and Feldman, in r²SCAN+rVV10 without spin, by our plane-wave PAW DFT code. That relaxed the cell's atoms again at its volume, to 0.003 eV/Å, and found its force constants by perturbation theory, at 420 eV and Γ. They were interpolated to 4×4×4 wavevectors. The long-ranged forces of the Born charges are left out in this cell, where the filled and empty levels at that k-point, which may be a defect's, lie within 0.5 eV, and the levels there are smeared by 0.05 eV. A mode's diffusivity sums its couplings to the others by the heat flux, and we gave that sum's delta function a Gaussian's standard deviation of 0.33 meV, which is four spacings of the lower half of the modes. The modes have Bose–Einstein statistics, and the structure is frozen at every temperature. Anharmonicity, the long free paths of sound waves, any electrons' heat and a film's interfaces are left out.", "known_error": "It usually reads low, and it failed its check on changes. For about 35 chalcogenide glasses and films at room temperature, it gave a median of about 0.75 of the measured value, and 0.6 to 1.15 for eight in ten. Most bulk selenides read about 0.7, as did Ge₂Sb₂Te₅, the best-measured film, while one laboratory's films and two Te-rich glasses mostly read high. It followed the changes among bulk Ge–Ga–Se glasses, but among like tellurides it did worse than assuming none. Other temperatures are unchecked, and many such glasses soften or crystallise below 600 K.", "at_300_k_w_per_m_k": 0.138, "along_x_y_and_z_at_300_k_w_per_m_k": [0.119, 0.138, 0.157], "by_temperature_w_per_m_k": {"100 K": 0.128, "150 K": 0.134, "200 K": 0.136, "250 K": 0.137, "300 K": 0.138, "400 K": 0.138, "500 K": 0.139, "600 K": 0.139}}, "run_times": ["r²SCAN+rVV10 relaxation, perturbation theory and Allen–Feldman sums in our DFT code (98 atoms): 3,435 s on 16 vCPUs (AMD EPYC)."]}